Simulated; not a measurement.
{"series": "adsorption of a growth species, as the crystal changes (reaction: P₂(g) → P₂*; face: (111)A-2×2; cover: none)", "what_changes": "the crystal", "about": "These values are gathered from the members' own records, and the series may have further members that aren't given here. A pair of members is compared in the methods that have both. The methods disagree on it if two put it in opposite orders, each by more than any stated margin, and it's otherwise too close to tell if one is within that margin. Signs are counted likewise. A percentage is null where the mean size is within the margin. Agreement between methods doesn't show that they're right.", "quantities": [{"quantity": "the adsorption energy, in eV", "methods_and_checks": ["Plane-wave PAW DFT on slabs in the DFT code, with no zero-point terms. A learned potential proposed the structures, r²SCAN+rVV10 converged them, and any other method is a single point on those. This sort of step hasn't been checked against measurements. Where 17 of our saddles' energies from the gas were set against experiments, mostly for small molecules on silicon and metals, r²SCAN+rVV10 was off by 0.38 eV on average (70% of their mean size), and too low in 16. On the same structures the error was 0.30 eV (55%) in rev-vdW-DF2, 0.28 eV (51%) in RPBE. RPBE has no dispersion term, so can put a state that dispersion binds, as it does a large adsorbed molecule, far too high. The methods' agreement is therefore also counted without it."], "members": [{"member": "GaAs", "r²SCAN+rVV10": -0.91, "HSE06-D3(BJ)": -1.16, "rev-vdW-DF2": -0.73, "RPBE": -0.18, "ωB97M-V": -0.56}, {"member": "InP", "r²SCAN+rVV10": -1.1, "HSE06-D3(BJ)": -1.36, "rev-vdW-DF2": -0.94, "RPBE": -0.4, "ωB97M-V": -0.75}], "agreement": {"margin": 0.03, "all methods but RPBE": {"on_each_member's_sign": {"agree": 2, "disagree": 0}, "on_each_pair's_order": {"agree": 1, "disagree": 0}}, "all methods": {"on_each_member's_sign": {"agree": 2, "disagree": 0}, "on_each_pair's_order": {"agree": 1, "disagree": 0}}, "HSE06-D3(BJ) against r²SCAN+rVV10": {"on_each_member's_sign": {"agree": 2, "disagree": 0}, "on_each_pair's_order": {"agree": 1, "disagree": 0}, "mean_difference": -0.255, "mean_absolute_difference_as_percent_of_the_mean_size": 25.4, "mean_absolute_difference_in_changes_between_members_as_percent_of_their_mean_size": 5.3}, "rev-vdW-DF2 against r²SCAN+rVV10": {"on_each_member's_sign": {"agree": 2, "disagree": 0}, "on_each_pair's_order": {"agree": 1, "disagree": 0}, "mean_difference": 0.17, "mean_absolute_difference_as_percent_of_the_mean_size": 16.9, "mean_absolute_difference_in_changes_between_members_as_percent_of_their_mean_size": 10.5}, "ωB97M-V against r²SCAN+rVV10": {"on_each_member's_sign": {"agree": 2, "disagree": 0}, "on_each_pair's_order": {"agree": 1, "disagree": 0}, "mean_difference": 0.35, "mean_absolute_difference_as_percent_of_the_mean_size": 34.8, "mean_absolute_difference_in_changes_between_members_as_percent_of_their_mean_size": 0.0}, "RPBE against r²SCAN+rVV10": {"on_each_member's_sign": {"agree": 2, "disagree": 0}, "on_each_pair's_order": {"agree": 1, "disagree": 0}, "mean_difference": 0.715, "mean_absolute_difference_as_percent_of_the_mean_size": 71.1, "mean_absolute_difference_in_changes_between_members_as_percent_of_their_mean_size": 15.8}}}]}